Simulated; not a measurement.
{"formula": "CsCoPO4", "space_group": "P2_1/c", "property": "relaxed structure and formation energy", "method": {"name": "r²SCAN+U (U = 2.3 eV on Co)", "program": "dft", "known_error": "On oxides and halides with a U in our tests, it missed measured formation enthalpies by 0.03 eV per atom and volumes by 1% on average. Its competing phases and elements may have used any of our builds. Put on one zero, their energies agreed within 0.13 meV per atom in nine of ten, but about one magnetic run in fifty ended in another state."}, "notes": ["A learned potential took the relaxation's first steps, and DFT finished it. No distortion of lower symmetry was looked for, except any that an order of spins or orbitals brings, so the crystal may be unstable against one.", "The hull is built from a list of measured and predicted phases of these elements, in the same method. Most of those were relaxed by a learned potential and then loosely by DFT, which in a few left the potential's cell as it was.", "The energies of the metals with a U, and of O₂, F₂ and Cl₂, each have a shift that is fitted to measured formation enthalpies.", "A label such as Cs1 counts that element's sites, in the structure's order.", "The formation energy is relative to bcc Cs, Co's fitted energy, black P (measured enthalpies usually start from red P or else from white P, which lies higher) and O₂'s fitted energy.", "In our tests on oxides, the gap in r²SCAN with a U missed measured ones by 0.5 eV on average, and was about as often too wide as too narrow.", "r²SCAN+U can choose the wrong magnetic order, or give one to a crystal that really has none."], "caution": "Some of these results are doubtful; see the notes after them.", "structure": {"cell": {"a": 9.29, "b": 5.476, "c": 18.521, "beta": 90.3}, "sites": [["Cs", "4e", 0.1894, 0.2115, 0.2502], ["Cs", "4e", 0.292, 0.2434, 0.4964], ["Co", "4e", 0.084, 0.747, 0.5884], ["Co", "4e", 0.4102, 0.7077, 0.3325], ["P", "4e", 0.0828, 0.7517, 0.4033], ["P", "4e", 0.407, 0.7092, 0.1541], ["O", "4e", -0.0123, 0.5491, 0.8677], ["O", "4e", 0.0414, 0.503, 0.3692], ["O", "4e", 0.0557, 0.7476, 0.4843], ["O", "4e", 0.2422, 0.6927, 0.8887], ["O", "4e", 0.2913, 0.6988, 0.6008], ["O", "4e", 0.3489, 0.7317, 0.2316], ["O", "4e", 0.4405, 0.0604, 0.6366], ["O", "4e", 0.4559, 0.1349, 0.8555]], "relaxed_in": "r²SCAN+U (U = 2.3 eV on Co)", "before_relaxation": {"source": "a measured one from the Crystallography Open Database", "space_group": "P2_1/c", "cell": {"a": 9.29, "b": 5.473, "c": 18.428, "beta": 90.36}, "sites": [["Cs", "4e", 0.1919, 0.2325, 0.2492], ["Cs", "4e", 0.2924, 0.2434, 0.4962], ["Co", "4e", 0.0821, 0.7483, 0.5892], ["Co", "4e", 0.412, 0.728, 0.3326], ["P", "4e", 0.0831, 0.7498, 0.4037], ["P", "4e", 0.4081, 0.7329, 0.1535], ["O", "4e", 0.0003, 0.5355, 0.8683], ["O", "4e", 0.0268, 0.5145, 0.3682], ["O", "4e", 0.0569, 0.7475, 0.4843], ["O", "4e", 0.2399, 0.6996, 0.8875], ["O", "4e", 0.2859, 0.6999, 0.6006], ["O", "4e", 0.352, 0.7469, 0.2318], ["O", "4e", 0.443, 0.0363, 0.6354], ["O", "4e", 0.4599, 0.1067, 0.8582]]}}, "values": {"formation_energy_eV_per_atom": -2.265, "energy_above_hull_meV_per_atom": 0, "band_gap_eV": 3.87, "gap_is_direct": true, "least_direct_gap_eV": 3.87, "density_g_per_cm3": 4.04, "volume_Å3_per_atom": 16.83, "magnetic_order": "ferrimagnetic", "kind_of_order_is_decided_in_this_method": false, "net_moment_μB_per_formula_unit": 0.75, "dimensions_of_bonding": 3, "is_polar": false, "nearest_neighbours_Å": {"P–O": 1.52, "Co–O": 1.94, "Cs–O": 3.03}, "neighbours": {"Cs1": "10 O at 3.03 to 3.69 Å [4 more O at 4.18 to 4.30 Å]", "Cs2": "12 O at 3.10 to 3.88 Å [1 more O at 4.02 Å]", "Co1 and Co2": "4 O at 1.94 to 1.97 Å [CoO₄ tetrahedron, angles 103 to 116°]", "P1 and P2": "4 O at 1.52 to 1.55 Å", "O1, O6, O7 and O8": "1 P at 1.54 to 1.55 Å, 1 Co at 1.96 to 1.97 Å (P–O–Co 128 to 142°) and 2 Cs at 3.03 to 3.39 Å", "O2, O3 and O4": "1 P at 1.52 to 1.55 Å, 1 Co at 1.94 to 1.96 Å (P–O–Co 127 to 163°) and 3 Cs at 3.05 to 3.70 Å", "O5": "1 P at 1.54 Å, 1 Co at 1.96 Å (P–O–Co 136°) and 3 Cs (1 at 3.16, 1 at 3.55 and 1 at 3.69 Å)"}, "shortest_distances_of_other_pairs_Å": {"Cs–Co": 3.73, "Cs–P": 3.74}, "lowest_mixture_of_other_formulas": [{"formula": "Co3(PO4)2", "space_group": "P2_1/c", "share_of_atoms": 0.464, "formation_energy_eV_per_atom": -2.041, "structure_is_from": "the Materials Project"}, {"formula": "Cs4P2O7", "space_group": "P6_3/mmc", "share_of_atoms": 0.464, "formation_energy_eV_per_atom": -2.492, "structure_is_by_analogy": true}, {"formula": "CoO", "space_group": "P6_3mc", "share_of_atoms": 0.071, "formation_energy_eV_per_atom": -1.233, "structure_is_from": "the Materials Project"}], "energy_above_that_mixture_meV_per_atom": -72}, "measured": ["Measured at an unlisted temperature: a = 9.290 Å, b = 5.473 Å, c = 18.428 Å and β = 90.36° (Journal of the Chemical Society. Dalton Transactions, page 555, 2000; COD 7035667). The relaxed volume is 0.6% larger. In the measured cell, the relaxed fractional coordinates put every atom within 0.17 Å of its measured place.", "Measured: volume 16.73 Å³/atom (diffraction)."], "notes_on_the_results": {"notes": ["Through its 4 O, each Co shares corners with 4 P. Through its 4 O, each P shares corners with 4 Co. That count leaves out Cs.", "The CoO in the mixture lies 4 meV per atom below its usual form, which is in space group Fm-3m (COD 1533087).", "Another structure of this formula, one from Alexandria in space group Pna2_1, lies 3 meV per atom above the crystal, which counts as a tie, and has nearly the same volume.", "The relaxed crystal is itself among the listed phases, one from the Materials Project, and the Materials Project or the COD lists a sample in its space group.", "The magnetic order is undecided, since the lowest states are too close to rank with confidence.", "The gap depends on the order: in r²SCAN+U and on the same k-points, another state, with opposed spins and no net moment, has a gap that is 0.08 eV wider.", "Occupations of the d shells' natural orbitals, out of 1 for each spin, with U = 2.3 eV on Co: Co1, majority 1.00 × 2, 0.99 × 3 and minority 1.00, 0.99, 0.09 × 2, 0.08; Co2, majority 1.00 × 2, 0.99 × 3 and minority 1.00 × 2, 0.09 × 2, 0.08.", "The electrons with a U may settle in several states, and this is the lowest that a search found in this cell.", "The band gap is direct, at Γ. Both edges of the gap belong to the minority spin. The conduction bands are as low at the zone-boundary point k = (0, 0, 0.5), to within 0.01 eV. Here k is in the reciprocal axes of the conventional cell."]}, "run_times": {"relaxation_and_ground_state": ["The learned potential PET-OMat, first guess at the structure, which DFT may not use (56 atoms): 19 s on 4 vCPUs (AMD EPYC).", "r²SCAN+U single point, 62 runs (spin-polarised): from 16 s (56 atoms, 8 k-points, light settings) to 3.7 min (112 atoms, 20 k-points) on 16 vCPUs, summing to 33 min.", "r²SCAN+U single point (56 atoms, 8 k-points, light settings): 32 s on 4 vCPUs (AMD EPYC).", "r²SCAN+U search for the lowest filling of the orbitals, 2 runs (56 atoms, 4 k-points, spin-polarised, light settings): 54 s to 2.3 min each on 16 vCPUs (AMD EPYC).", "r²SCAN+U relaxation (56 atoms, 12 k-points, spin-polarised, 6 steps): 43 s on 16 vCPUs (AMD EPYC).", "r²SCAN+U single point with band energies, 2 runs (56 atoms, 40 k-points, spin-polarised): 2.2 min (bands at 17 k-points) and 4.2 min (bands at 85 k-points) on 16 vCPUs (AMD EPYC).", "Together these used 12 vCPU-hours."]}}